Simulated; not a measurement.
{"formula": "MgAgAu2Zn", "space_group": "P2_1/m", "property": "orbital make-up of the electronic states", "method": {"name": "r²SCAN, with Löwdin's projections of the states", "program": "our DFT code", "known_error": "In our tests on 61 crystals, our DFT code and VASP agreed within 0.05 eV on a centre and 1 point on a share nine times in ten, but another choice of orbitals often changes a share by 10 to 60% of itself, and typically moves a centre by 0.1 eV, or by 0.3 for an early metal's d and 0.7 for a metal's p."}, "notes": ["Our DFT code projects the states on free atoms' orbitals, made orthogonal by Löwdin's method, and our own script averages over energy, so counts and shares are approximate.", "A shell's centre is the mean energy of the middle 80% of its filled states, over all its element's atoms, and its marks are the means around their 10% and 90% points. Its count includes its share of the bonds, so a formally empty shell has one too.", "In our tests against measurement (in arXiv:1505.05245 and arXiv:2007.11150), r²SCAN put the d states of Zn and Cd 1.6 to 3.2 eV too high.", "Energies are from the Fermi level, and states are counted down to −12 eV, or −17 for Zn 3d. A shell may have gaps between its marks, so its centre is a mean and needn't be a level. Weight in a distant band can pull a mark far out, and the centre too.", "Densities of states are of both spins, and are converged to about 5%, except beside narrow peaks and in dips. Those at the Fermi level are averaged over about 0.1 eV, so beside a steep edge they take in its tail.", "These states are calculated without spin–orbit coupling, which would split Au 5d."], "caution": "Some of these results are doubtful; see the notes after them.", "structure": {"cell": {"a": 5.985, "b": 4.2, "c": 6.707, "beta": 96.15}, "sites": [["Mg", "2e", 0.06, 0.25, 0.3316], ["Ag", "2e", 0.255, 0.25, 0.7638], ["Au", "2e", 0.6653, 0.25, 0.5184], ["Au", "2e", 0.8222, 0.25, 0.9361], ["Zn", "2e", 0.4638, 0.25, 0.1475]], "relaxed_in": "r²SCAN", "starting_structure": "a calculated one from the Alexandria database"}, "values": {"filled_shells": {"Ag 4d": {"electrons_per_atom": 9.9, "centre_eV": -5.24, "lower_mark_eV": -6.5, "upper_mark_eV": -3.8}, "Au 5d": {"electrons_per_atom": 9.8, "centre_eV": -4.92, "lower_mark_eV": -6.4, "upper_mark_eV": -3.5}, "Zn 3d": {"electrons_per_atom": 10.0, "centre_eV": -7.85, "lower_mark_eV": -8.1, "upper_mark_eV": -6.8}}, "states_at_the_fermi_level_per_eV_per_atom": 0.24, "mean_states_per_eV_per_atom_in_ranges_from_the_fermi_level": {"−1.5 to 0 eV": 0.26, "−0.3 to 0 eV": 0.23, "0 to 0.3 eV": 0.25, "0 to 1.5 eV": 0.24}, "shares_at_the_fermi_level_percent": {"Au 5d": 8, "Ag 4d": 3, "the rest": 88}, "states_at_the_fermi_level_per_eV_per_atom_of_its_element": {"Ag 4d": 0.034, "Au 5d": 0.05, "Zn 3d": 0.004}}, "ground_state": {"method": "r²SCAN", "program": "our DFT code", "energy_above_hull_meV_per_atom": 44, "magnetic_order": "none"}, "notes_on_the_results": {"notes": ["Within 1.5 eV of the Fermi level the density of states, per eV and atom and averaged over about 0.1 eV, is highest (0.30) at −1.15 eV. Within 1.5 eV of the Fermi level it is lowest (0.21) at the upper end of that range.", "The rest of the states lies in shells that aren't named, such as most elements' outer s, or in no orbital, as between the atoms. At the Fermi level it is so large that the named shells are a poor description. Most metals' empty p shells aren't projected on, so their neighbours' counts and shares take in part of that weight."]}, "run_times": {"this_property": ["Our DFT code, r²SCAN single point with density of states (10 atoms, 324 k-points, 1,760-point k-mesh for the density of states): 46 s on 16 vCPUs (AMD EPYC)."]}}